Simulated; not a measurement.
{"material": "monolayer PtSe₂ on Fe(100)", "family": "contacts to monolayer semiconductors", "design": {"channel": "PtSe2", "contact": "Fe", "face": "(100)"}, "method": "r²SCAN+rVV10 with PAW at 420 eV and 0.1 eV of Gaussian smearing relaxes one sheet on a slab at least 6.5 Å thick, from a structure that the learned potential PET-MAD has chosen and relaxed. A metal's values are the mean of two thicknesses. The free sheet's band edges are HSE06's, with spin–orbit shifts from r²SCAN in VASP.", "check_against_measurements": {"summary": "Against published spectra of 18 monolayers on clean conductors (such as those of Bruix et al.), hole barriers were 0.20 eV off (root mean square, and 0.64 at worst), and the change from one channel to another 0.13 eV off, while three monolayer transistors' electron barriers (Xing et al. and Liu et al.) were 0.16 to 0.63 eV under the calculated ones. The change from one contact to another is much less sure: in those spectra it was 0.23 eV off, no better than predicting no change (0.20), and in devices, mostly of thicker flakes that were calculated as one sheet, it was 0.34 eV off against 0.42, a gain that rests on one laboratory's series, with only 5 of 14 large calculated changes measured at half their size or more. One more measured contact gave no result, as its relaxation didn't settle. A later comparison, with one spectrum each of MoSSe, WSSe, PtTe₂, phosphorene, arsenene and PbI₂ (such as that of Sakano et al.), was worse: their hole barriers were 0.38 eV off (0.73 for phosphorene), and a change of channel 0.41 eV, against 0.73 for predicting none. Beyond those, only the dichalcogenides of Mo and W, PtSe₂, InSe and GaSe were compared. The other properties, the metallic compounds and most of the other contacts weren't.", "properties": {"electron barrier": {"bar": "missed, with an error of 0.23 eV in a change of contact in spectra, against 0.20 for predicting no change, though it met the bar in devices and, over all the spectra, for a change of channel", "least_change_taken_as_resolved": "0.45 eV"}, "hole barrier": {"bar": "missed, with an error of 0.23 eV in a change of contact in spectra, against 0.20 for predicting no change, though it met the bar in devices and, over all the spectra, for a change of channel", "least_change_taken_as_resolved": "0.45 eV"}}, "failed": {"a barrier's change between two contacts, against spectra": "an error in a change of 0.23 eV, against a bar of 0.40 and 0.20 for predicting no change, though it beat that against devices"}}, "no_result": "The atoms were still rearranging after 21 steps of relaxation.", "run_times": ["starting structure from the learned potential PET-MAD, 2 runs (129 to 145 atoms): 167 to 171 s each on 16 vCPUs (AMD EPYC).", "r²SCAN+rVV10 relaxation in our DFT code, 6 runs (129 to 145 atoms): 5,579 to 7,120 s each on 60 vCPUs (AMD EPYC, Intel Xeon)."]}